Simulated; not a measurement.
{"formula": "Rh4Zn2GaGe", "space_group": "P4/mmm", "property": "optical response and colour of a metal", "method": {"name": "r²SCAN", "program": "dft", "known_error": "In our tests on 21 metals, its reflectance near 633 nm missed the measured one by 4 percentage points in the median, but by 19 to 28 in copper, TiN and AuAl₂, and in an earlier test by 38 in VN."}, "notes": ["The spectrum is that of independent particles, without local fields or spin–orbit coupling. The free electrons' damping isn't calculated, but taken as 0.1 eV. The transitions between bands are smeared by 0.1 eV, and their lifetimes, which would smooth peaks and dips, are left out.", "A reflectance is a flat surface's at normal incidence, and the colour is that of its mirror reflection in daylight. They and ε are means over polarisations. The film is free-standing and has that mean ε, and the sunlight is AM1.5G. The sphere is far smaller than the wavelength, and a value for a range is a mean over photon energy.", "The lowest plasmon is taken as the first energy at which ε₁ rises through zero with an ε₂ under 2, or under 5 if that zero is sharp. The strongest peak of energy loss can lie far higher. Over 8 eV ε₁ often grazes zero, so the plasmon can be many eV wide, and another zero could have counted. Its energy hasn't been tested against measurement."], "values": {"unscreened_plasma_energy_of_free_electrons_eV": 4.8, "least_unscreened_plasma_energy_over_polarisations_eV": 4.73, "polarisation_of_plasmon_and_onset": "none, as they are those of the mean ε", "lowest_plasmon_eV": 19.44, "interband_onset_eV": null, "reflectance_percent": {"450 nm": 50, "550 nm": 49, "633 nm": 49, "650 nm": 49}, "permittivity_at_633_nm": {"ε1": 4.2, "ε2": 18}, "interband_ε2": {"0.5 eV": 13, "0.75 eV": 15, "1 eV": 18, "1.25 eV": 22, "1.5 eV": 21, "2 eV": 18, "3 eV": 13, "5 eV": 4.5}, "colour_CIELAB": {"L*": 76, "a*": -1, "b*": 0, "C*": 1}, "sunlight_absorbed_by_an_opaque_piece_percent": 47, "daylight_through_a_10_nm_film_percent": 24, "width_of_hyperbolic_range_eV": 0.0, "absorption_of_a_small_sphere_in_water_um2_per_um3": {"400 to 700 nm": 15, "700 to 1350 nm": 6.0}, "mean_interband_ε2_from_800_to_2500_nm": 18}, "structure": {"cell": {"a": 4.228, "c": 5.976}, "sites": [["Rh", "4i", 0, 0.5, 0.2466], ["Zn", "1a", 0, 0, 0], ["Zn", "1d", 0.5, 0.5, 0.5], ["Ga", "1b", 0, 0, 0.5], ["Ge", "1c", 0.5, 0.5, 0]], "relaxed_in": "r²SCAN", "starting_structure": "a calculated one from the Open Quantum Materials Database"}, "ground_state": {"method": "r²SCAN", "program": "dft", "energy_above_hull_meV_per_atom": 1, "magnetic_order": "none"}, "notes_on_the_results": {"notes": ["The free electrons' plasma energy is 4.80 eV (4.8 across c and 4.7 along c). The mean ε₁ first rises through zero at 0.94 eV, but with an ε₂ of 19 that is too damped to count as a plasmon. The lowest zero that is sharp, or has little loss, is the plasmon at 19.44 eV.", "Up to 8 eV, the mean ε₂ of the transitions between bands has local peaks of 22 at 1.3 eV and 9.6 at 6.2 eV. It is already over 1 at 0.3 eV, the lowest energy that is looked at, so no onset is given. A clear window, in which it stays under 1 just above the plasmon, is looked for only where the plasmon lies under 5 eV.", "Between 0.5 and 5 eV, a small sphere of it in water absorbs with its most prominent peak at 4.43 eV, where its cross-section for each volume is 61 μm² per μm³ and ε is −0.26 + 5.9i for the polarisation that absorbs most. The sphere's plasmon needs ε₁ near −3.5 and a small ε₂.", "From 3.05 eV to 3.20 eV, ε₁ is negative for one polarisation and positive for another, and that is the widest of several such stretches. But to count as hyperbolic it has to be larger in size than ε₂ in both, and no such range is 0.05 eV wide. Within that stretch it comes nearest at 3.12 eV, where ε is −0.34 + 12i across c and 0.33 + 12i along c."]}, "run_times": {"this_property": ["r²SCAN single point with independent-particle optics (8 atoms, 500 k-points, 116 bands, k·p interpolation between the k-points): 64 s on 4 vCPUs (AMD EPYC)."]}}